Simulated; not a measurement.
{"material": "amorphous Si₁₂Te₈₂Se₆", "family": "infrared chalcogenide glasses", "design": {"base": "Te", "second": "Si", "second_percent": 12, "third": "Se", "third_percent": 6, "fourth": null, "fourth_percent": 0}, "nominal_atomic_percent": {"Se": 6.0, "Si": 12.0, "Te": 82.0}, "method": "One cell of this glass, which learned potentials quenched from the melt and DFT then relaxed. One cell's values scatter about the glass's. The melts were cooled under a load, which was chosen to bring six trial glasses near their measured densities. So fast a quench leaves more disorder than a real glass has, and the composition may really crystallise or unmix. VASP then calculated the cells in r²SCAN+rVV10 at one k-point, without spin. A learned potential proposes how the ions follow a strain or a field, and directions in which it slides are pinned. That can leave one cell's modulus a fifth too high. The moduli are Voigt's averages, an upper bound. Neighbours are counted within 0.4 Å of the sum of their covalent radii but not across four-membered rings, and their means are over the atoms. The mean bond length averages each kind of bond's median. The formation energy is from the elements' crystals and molecules, with no correction. The electrons' responses are plain r²SCAN's. The spectrum is of independent electrons on a finer mesh, with the empty bands raised by HSE06's shift. Tauc's line is fitted where α is 100,000 to 400,000 per cm. The index is at 1550 nm, from that spectrum alone. The index leaves out the defects' absorption, below the Tauc gap or under 0.25 eV in r²SCAN. A nearly gapless cell's index can be a fifth from the others'.", "check_against_measurements": {"summary": "Against measurements on chalcogenide films and glasses, this method's mean error, and its root-mean-square error in a change, were: density 3% low and 4% (32 cases, and 1 with no value); Young's modulus 14% low and 20% (32 cases); index 7% high and 11% (18 cases); dielectric constant κ 4% high and 24% (8 cases, and 2 with no value); Tauc gap 22% low and 29% (27 cases). Over amorphous materials of all sorts, they were 1% high and 2% for 50 bond lengths, and 1% high and 13% for 53 coordination numbers. Between like materials the Tauc gap did no better than predicting no change. There were too few cases to judge dielectric constant κ. No formation energy or thermal conductivity was compared.", "properties": {"density": {"bar": "met", "least_change_taken_as_resolved": "10%"}, "Young's modulus": {"bar": "missed, with an error in a change of 20%, against a bar of 13% and 44% for predicting no change", "least_change_taken_as_resolved": "22%"}, "refractive index": {"bar": "missed, with an error in a change of 11%, against a bar of 3.5% and 22% for predicting no change", "least_change_taken_as_resolved": "13%"}, "mean bond length": {"bar": "missed, with an error in a change of 2.7% among films, against a bar of 2% and 22% for predicting no change", "least_change_taken_as_resolved": "4%"}, "mean coordination number": {"bar": "missed, with an error in a change of 13% (15% among films), against a bar of 10% and 69% for predicting no change", "least_change_taken_as_resolved": "17%"}}, "failed": {"Tauc gap, between like materials": "an error in a change of 29%, against a bar of 9% and 24% for predicting no change"}}, "atoms_in_the_cell": {"Se": 6, "Si": 12, "Te": 82}, "density_g_per_cm3": 5.106, "youngs_modulus_gpa": 16.946, "mean_coordination": 2.3, "mean_bond_length_angstrom": 2.669, "formation_energy_ev_per_atom": 0.045, "bulk_modulus_gpa": 14.135, "shear_modulus_gpa": 6.517, "failures": [], "structure_from_the_learned_potential": {"cubic_cell_side_angstrom": 15.227, "positions_angstrom": {"Se": [[3.669, 14.218, 10.554], [3.405, 4.221, 9.396], [2.207, 7.962, 10.522], [4.029, 12.942, 14.144], [4.239, 4.377, 5.86], [2.782, 5.137, 12.8]], "Si": [[6.261, 13.294, 14.545], [4.808, 12.908, 11.973], [6.2, 5.548, 5.661], [2.657, 10.211, 10.561], [7.311, 0.395, 7.226], [4.517, 4.607, 11.353], [2.891, 9.341, 6.848], [12.599, 9.411, 8.347], [3.505, 7.268, 12.285], [1.539, 8.746, 15.185], [5.107, 3.781, 7.895], [13.113, 5.872, 8.242]], "Te": [[2.248, 0.825, 1.606], [5.436, 3.054, 0.552], [13.65, 9.925, 6.12], [6.016, 8.024, 5.115], [11.414, 0.588, 2.242], [7.412, 11.111, 15.088], [3.313, 7.53, 3.3], [9.222, 7.788, 10.906], [3.49, 13.605, 3.107], [8.398, 3.607, 11.344], [12.681, 4.642, 2.498], [7.228, 5.132, 7.919], [7.17, 6.75, 2.023], [7.14, 13.859, 12.256], [1.314, 13.084, 4.843], [12.237, 10.128, 12.104], [13.059, 6.763, 5.835], [5.309, 1.35, 8.398], [1.263, 10.959, 1.08], [14.177, 9.667, 2.248], [14.244, 5.822, 14.483], [7.352, 11.227, 4.065], [10.656, 6.28, 14.32], [13.763, 7.739, 9.78], [1.241, 11.134, 12.402], [6.989, 13.36, 8.339], [13.208, 14.397, 11.689], [0.794, 2.967, 0.228], [9.495, 10.225, 12.189], [12.852, 12.05, 2.83], [6.545, 15.013, 1.13], [8.095, 6.507, 13.173], [1.705, 1.9, 5.927], [1.075, 13.86, 11.179], [14.247, 2.689, 6.157], [7.517, 4.623, 3.715], [11.714, 3.691, 11.858], [9.315, 3.753, 0.245], [10.366, 11.883, 1.633], [15.026, 4.311, 8.494], [15.039, 8.351, 13.408], [13.609, 0.461, 4.125], [5.931, 2.769, 12.33], [13.987, 12.651, 6.888], [5.751, 10.5, 1.973], [9.504, 1.552, 7.585], [11.418, 4.202, 4.92], [12.778, 11.56, 9.699], [9.825, 1.871, 4.116], [5.701, 6.829, 11.133], [9.306, 1.167, 10.291], [11.444, 8.112, 2.674], [1.176, 6.841, 1.547], [14.457, 1.059, 13.639], [9.656, 12.724, 8.835], [13.494, 0.948, 9.546], [5.155, 10.598, 10.962], [7.134, 0.155, 4.718], [10.847, 4.998, 8.577], [11.96, 14.244, 5.914], [14.357, 4.566, 11.975], [3.867, 8.854, 14.202], [2.571, 10.039, 4.426], [14.231, 14.479, 0.581], [3.974, 2.552, 2.851], [9.173, 8.835, 4.123], [11.741, 2.558, 14.448], [5.046, 5.741, 0.404], [0.566, 6.616, 5.002], [1.926, 11.163, 8.324], [15.047, 3.168, 2.853], [1.825, 7.083, 7.352], [13.437, 12.235, 14.182], [9.83, 11.044, 6.612], [8.964, 0.804, 0.07], [1.695, 14.753, 7.218], [10.24, 8.589, 7.9], [0.981, 1.22, 9.821], [10.824, 13.108, 14.379], [5.295, 13.286, 5.23], [5.319, 9.121, 7.566], [10.588, 8.894, 0.146]]}}, "structure_relaxed_by_dft": {"cubic_cell_side_angstrom": 15.42, "positions_angstrom": {"Se": [[3.378, 14.362, 10.599], [3.611, 4.323, 9.615], [2.385, 8.049, 10.611], [3.973, 13.284, 14.282], [4.321, 4.178, 6.06], [2.903, 5.302, 12.96]], "Si": [[6.236, 13.568, 14.652], [4.635, 13.205, 12.065], [6.213, 5.443, 5.716], [2.615, 10.329, 10.629], [7.337, 0.323, 7.346], [4.699, 4.756, 11.584], [2.876, 9.285, 6.924], [12.848, 9.541, 8.467], [3.607, 7.449, 12.459], [1.507, 9.01, 15.301], [5.252, 3.736, 8.111], [13.307, 5.951, 8.481]], "Te": [[2.32, 0.829, 1.818], [5.508, 3.131, 0.441], [13.82, 10.015, 6.171], [5.997, 7.928, 5.18], [11.44, 0.548, 2.289], [7.401, 11.333, 15.051], [3.324, 7.665, 3.257], [9.43, 8.066, 11.183], [3.688, 13.617, 3.103], [8.558, 3.63, 11.334], [12.915, 4.678, 2.612], [7.362, 5.102, 7.939], [7.135, 6.757, 2.051], [7.004, 14.142, 12.325], [1.352, 13.328, 4.748], [12.478, 10.34, 12.197], [13.139, 6.862, 6.065], [5.519, 1.339, 8.776], [1.127, 11.344, 0.795], [14.495, 10.219, 2.36], [14.75, 5.808, 14.643], [7.989, 10.849, 3.987], [10.97, 6.335, 14.529], [14.122, 7.899, 9.858], [1.007, 11.181, 12.341], [7.041, 13.416, 8.366], [13.163, 14.793, 11.839], [0.855, 2.92, 0.388], [9.741, 10.554, 12.416], [12.842, 12.467, 2.732], [6.71, 15.233, 1.078], [8.413, 6.628, 13.348], [1.647, 1.981, 6.053], [0.774, 14.249, 11.432], [14.315, 2.586, 6.233], [7.473, 4.575, 3.7], [12.017, 3.821, 12.031], [9.595, 3.836, 0.171], [10.394, 12.062, 1.387], [15.173, 4.276, 8.552], [15.294, 8.442, 13.49], [13.562, 0.31, 4.341], [6.158, 2.932, 12.574], [14.267, 12.728, 6.9], [6.172, 10.422, 1.927], [9.586, 1.452, 7.564], [11.459, 4.095, 4.836], [13.04, 11.729, 9.77], [9.79, 1.85, 4.14], [5.884, 6.996, 11.429], [9.517, 1.186, 10.34], [11.695, 8.467, 2.78], [0.949, 7.409, 1.764], [14.837, 1.108, 14.085], [9.682, 12.802, 8.953], [13.35, 1.453, 9.997], [5.059, 10.883, 11.115], [6.937, 0.188, 4.862], [11.069, 5.128, 9.026], [12.093, 14.369, 6.311], [14.681, 4.655, 12.144], [3.882, 9.013, 14.431], [2.648, 10.063, 4.535], [14.187, 14.642, 0.704], [4.142, 2.601, 2.815], [9.302, 8.362, 4.177], [11.974, 2.555, 14.643], [5.001, 5.829, 0.412], [0.342, 6.479, 5.152], [1.924, 11.177, 8.335], [15.161, 2.97, 3.005], [1.858, 6.996, 7.344], [13.511, 12.481, 14.196], [10.204, 11.242, 6.749], [9.147, 0.848, 0.049], [2.071, 14.862, 6.91], [10.453, 8.771, 8.029], [0.663, 1.377, 10.158], [10.905, 13.37, 14.38], [5.518, 13.214, 5.135], [5.309, 9.044, 7.631], [10.8, 8.991, 0.225]]}}, "run_times": ["melt and quench on a learned NEP in LAMMPS, and an anneal on PET-MAD-S 1.6, 6 runs (100 atoms): 903 to 981 s each on 4 vCPUs (AMD EPYC).", "r²SCAN+rVV10 relaxation in VASP, 6 runs (100 atoms): 1,102 to 2,819 s each on 16 vCPUs (AMD EPYC, Intel Xeon).", "a step, with no result, 4 runs: 93 to 8,728 s each on 16 vCPUs (AMD EPYC).", "r²SCAN+rVV10 elastic constants in VASP, 5 runs (100 atoms): 913 to 1,365 s each on 16 vCPUs (AMD EPYC, Intel Xeon).", "HSE06 levels in VASP, 4 runs (100 atoms): 175 to 467 s each on 16 vCPUs (AMD EPYC).", "r²SCAN optical spectrum in VASP, 4 runs (100 atoms): 517 to 647 s each on 16 vCPUs (AMD EPYC, Intel Xeon)."]}